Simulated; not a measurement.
{"formula": "K3Np(PO4)2", "space_group": "P2_1/m", "property": "relaxed structure and formation energy", "method": {"name": "r²SCAN", "program": "dft", "known_error": "On compounds of Pa to Cm in our tests, with or without rVV10, it missed over 50 measured formation enthalpies by 0.07 to 0.08 eV per atom and 147 volumes by 2.2% on average."}, "notes": ["A learned potential took the relaxation's first steps, and DFT finished it. No distortion of lower symmetry was looked for, except any that an order of spins or orbitals brings, so the crystal may be unstable against one.", "The values with spin–orbit coupling rest on a further run, with no atom moved and the spins started along c. All the others leave it out. With Pa to Cm we haven't tested the coupling's effect on the formation energy against measurement, and it can differ much between functionals and between programs.", "The hull is built from a list of measured and predicted phases of these elements, in the same method. Most of those were relaxed by a learned potential and then loosely by DFT, which in a few left the potential's cell as it was.", "In our tests the cohesive energies of Th to Cm missed by up to 1 eV per atom.", "A label such as K1 counts that element's sites, in the structure's order.", "The formation energy is relative to bcc K, α-Np, black P (measured enthalpies usually start from red P or else from white P, which lies higher) and O₂ molecules.", "Our list of phases has no other structure of this formula, so none was compared.", "A partly filled 5f shell has several states in r²SCAN, and a calculation can end in one that is up to 0.1 eV per atom above the lowest, with another gap and another ranking of the magnetic orders.", "The moments on neptunium are the spins alone, without the orbital moment, which opposes the spin and is usually as large or larger. The real moments on neptunium, and their order, may be quite different, or they may vanish.", "Neptunium has no stable isotope, so this crystal is radioactive.", "With spin–orbit coupling a gap in r²SCAN is usually too narrow, so it needn't be nearer the real one than the gap without.", "r²SCAN can choose the wrong magnetic order, or give one to a crystal that really has none."], "caution": "Some of these results are doubtful; see the notes after them.", "values": {"formation_energy_eV_per_atom": -2.749, "energy_above_hull_meV_per_atom": 0, "cohesive_energy_eV_per_atom": 5.35, "band_gap_eV": 1.96, "gap_is_direct": false, "least_direct_gap_eV": 1.99, "density_g_per_cm3": 4.48, "volume_Å3_per_atom": 14.4, "magnetic_order": "ferromagnetic", "kind_of_order_is_decided_in_this_method": false, "net_moment_μB_per_formula_unit": 4.0, "formation_energy_with_spin_orbit_eV_per_atom": -2.73, "band_gap_with_spin_orbit_eV": 1.8, "dimensions_of_bonding": 3, "is_polar": false, "nearest_neighbours_Å": {"P–O": 1.52, "Np–O": 2.37, "K–O": 2.67}, "neighbours": {"K1": "9 O at 2.69 to 2.97 Å", "K2": "10 O at 2.68 to 3.21 Å [3 more O at 3.77 to 3.78 Å]", "K3": "11 O at 2.67 to 3.14 Å", "Np": "7 O at 2.37 to 2.57 Å [2 more O at 3.15 Å]", "P1 and P2": "4 O at 1.52 to 1.55 Å", "O1, O5 and O6": "1 P at 1.54 to 1.55 Å, 1 Np at 2.37 to 2.53 Å and 4 K at 2.72 to 3.14 Å", "O2": "1 P at 1.54 Å, 1 Np at 2.57 Å and 1 K at 2.67 Å", "O3": "1 P at 1.55 Å, 1 Np at 2.51 Å and 4 K (1 at 2.69, 2 at 2.82 and 1 at 3.21 Å)", "O4": "1 P at 1.52 Å and 5 K at 2.68 to 2.99 Å"}, "shortest_distances_of_other_pairs_Å": {"K–P": 3.23, "K–K": 3.43, "K–Np": 3.75}, "lowest_mixture_of_other_formulas": [{"formula": "K3PO4", "space_group": "Pnma", "share_of_atoms": 0.571, "formation_energy_eV_per_atom": -2.393, "structure_is_from": "the Materials Project"}, {"formula": "NpPO4", "space_group": "P2_1/c", "share_of_atoms": 0.429, "formation_energy_eV_per_atom": -3.11, "structure_is_by_analogy": true}], "energy_above_that_mixture_meV_per_atom": -49}, "structure": {"cell": {"a": 7.468, "b": 5.624, "c": 9.603, "beta": 90.81}, "sites": [["K", "2e", 0.0098, 0.25, 0.1908], ["K", "2e", 0.2982, 0.25, 0.9158], ["K", "2e", 0.8613, 0.25, 0.594], ["Np", "2e", 0.5086, 0.25, 0.2927], ["P", "2e", 0.3004, 0.25, 0.5742], ["P", "2e", 0.7373, 0.25, 0.9152], ["O", "2e", 0.2183, 0.25, 0.4253], ["O", "2e", 0.5063, 0.25, 0.5603], ["O", "2e", 0.6819, 0.25, 0.0701], ["O", "2e", 0.9401, 0.25, 0.9003], ["O", "4f", 0.2401, 0.0256, 0.6536], ["O", "4f", 0.3432, 0.5261, 0.1562]], "relaxed_in": "r²SCAN", "before_relaxation": {"source": "a guess, made by putting other elements into another crystal's structure, and relaxing or resizing it with learned potentials", "space_group": "P2_1/m", "cell": {"a": 7.517, "b": 5.676, "c": 9.609, "beta": 91.09}, "sites": [["K", "2e", 0.0069, 0.25, 0.1909], ["K", "2e", 0.2963, 0.25, 0.9147], ["K", "2e", 0.8601, 0.25, 0.591], ["Np", "2e", 0.5074, 0.25, 0.2889], ["P", "2e", 0.3069, 0.25, 0.5727], ["P", "2e", 0.7371, 0.25, 0.9137], ["O", "2e", 0.2185, 0.25, 0.4257], ["O", "2e", 0.5103, 0.25, 0.5516], ["O", "2e", 0.6822, 0.25, 0.0692], ["O", "2e", 0.9382, 0.25, 0.8992], ["O", "4f", 0.2515, 0.0289, 0.6539], ["O", "4f", 0.3423, 0.5276, 0.1564]]}}, "notes_on_the_results": {"notes": ["Another state ties with parallel spins, which are shown by convention.", "The lowest orders that were compared lie within 1 meV per magnetic atom of each other, so in this method the crystal would order only below about 10 K, if at all, unless other pairs of spins couple more strongly.", "Through its 7 O, Np shares an edge with 1 P, and corners with 5 P. Through its 4 O, P1 shares an edge with 1 Np, and corners with 2 Np. Through its 4 O, P2 shares corners with 3 Np. That count leaves out K.", "The relaxed crystal is itself among the listed phases, one built by analogy with a form of K₃LaP₂O₈.", "The magnetic order is undecided, since the lowest states are too close to rank with confidence.", "The gap depends on the order: in r²SCAN and on the same k-points, another state, with opposed spins and no net moment, has a gap that is 0.07 eV wider.", "The band gap is indirect, from the zone-boundary point k = (0, 0.5, 0.5) to the zone-boundary point k = (0.5, 0, 0). Both edges of the gap belong to the majority spin. The least direct gap within one spin lies at Γ. r²SCAN puts the filled 5f levels of neptunium too high and the empty ones too low, so the real gap may be much wider than r²SCAN's, as it was by 1.5 to 2 eV in our tests of three dioxides. Here k is in the reciprocal axes of the conventional cell."]}, "run_times": {"relaxation_and_ground_state": ["The learned potential PET-OMat, first guess at the structure, which DFT may not use (28 atoms): 9 s on 4 vCPUs (AMD EPYC).", "r²SCAN single point, 16 runs (spin-polarised): from 21 s (28 atoms, 24 k-points, light settings) to 5.3 min (56 atoms, 48 k-points) on 16 vCPUs (Intel Xeon), summing to 19 min.", "r²SCAN relaxation (28 atoms, 24 k-points, spin-polarised, 8 steps): 2.5 min on 16 vCPUs (Intel Xeon).", "r²SCAN single point with band energies, 3 runs (28 atoms, spin-polarised): from 31 s (18 k-points, bands at 17 k-points) to 2.9 min (96 k-points, bands at 73 k-points) on 16 vCPUs (Intel Xeon), summing to 5.2 min.", "r²SCAN+SOC single point with band energies, 2 runs (28 atoms, 18 k-points): 3.9 min (bands at 17 k-points) and 38 min (with a search for the band edges over many further k-points) on 16 vCPUs (Intel Xeon).", "Together these used 18 vCPU-hours."]}}